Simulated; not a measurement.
{"fragment": "CH3N(CH)CHCN(CH2)CH3", "formula": "C6H10N2", "face": "Co(0001)", "about": "Part of a network of reactions for the thermal atomic layer deposition of Co on itself. The slab was cut from the crystal at rev-vdW-DF2's lattice (a = 2.478, c = 4.003 Å), and is 6.0 Å thick, with its lowest 50% of atoms held. It's a magnet in rev-vdW-DF2, with up to 1.7 μB on an atom, and the learned potentials that proposed its structures take no spin. In rev-vdW-DF2's tests of this slab with Cl, CO and an adatom, a finer k-mesh than the energies' moved an energy of adsorption by up to 0.02 eV (1.2%), a wider cell (where the site was the same) by 0.01 eV (0.7%), and more held layers by 0.02 eV (0.9%), where the percentages are of those energies' mean size. r²SCAN+rVV10 makes the clean slab a stronger magnet than rev-vdW-DF2 does (1.80 μB an atom against 1.67), and can stand apart on it: counted from CH₄ and H₂, it puts a C atom 0.67 eV higher, against at most 0.13 on the pure metals without spin.", "method": "Plane-wave PAW DFT. rev-vdW-DF2 made the structures and vibrations, from starts that learned potentials proposed, and r²SCAN+rVV10, optB88-vdW and RPBE are single points on those structures. optB88-vdW is close kin to rev-vdW-DF2, so their agreement shows little, and RPBE has no dispersion, so it binds large fragments too weakly. A star marks what is adsorbed. Each fragment is alone in its cell on a clean face, where a film that grows is crowded and rough. Energies are electronic, with no zero-point energy unless they say so. The slab is Co64, with its lowest 32 atoms held, in a cell of 0.85 nm² by 22.5 Å, with a dipole correction. Its k-mesh is 2×2 shifted for structures and 3×3 shifted for energies, which are extrapolated from a Gaussian smearing of 0.2 eV. Each energy had a search for lower electronic states. rev-vdW-DF2's also tested for a magnet, and the other methods have spin only where it found one. Free molecules and solids were relaxed in rev-vdW-DF2 too, in cells and meshes of their own, and each method has one cutoff for them and the slab. Atoms count as bonded within 1.22 times the sum of their covalent radii plus 0.1 Å, and hollows of different stacking aren't told apart. Wavenumbers are with the slab held still, so by the reduced mass the stretch of a bond to one of its atoms is too low, by up to about half where that atom is much the lighter.", "search": "The learned potential PET-MAD relaxed 112 starts, which were made by docking it at random sites. It then tried 96 changes to the lowest. Another learned potential relaxed 144 more starts. DFT relaxed 4 of the proposed structures.", "known_errors": ["Against 9 binding energies of H, O and small molecules on Ru, Rh and Ir, derived from measurements, the mean absolute error was 0.33 eV (29% of the mean size) in rev-vdW-DF2, 0.49 (43%) in r²SCAN+rVV10, 0.33 (29%) in optB88-vdW and 0.29 (25%) in RPBE. In rev-vdW-DF2, all of them were too strong. RPBE's error is mostly that of NH₃ and two alkanes, which it binds too weakly or not at all. In rev-vdW-DF2, 7 differences between them of over 0.2 eV (0.61 on average) were 25% off, and 100% had the right sign. So rev-vdW-DF2 missed our pass mark (0.2 eV and 25%, with differences under 50% off and 85% right in sign). Trends between faces are barely tested. No measured case had a halogen, a precursor or a large ligand, or was on Mo or a compound.", "A random 75 early fragments were searched again, about three times as hard and from another seed. In rev-vdW-DF2 that found a state over 0.1 eV lower (3% of a mean formation energy) in 6 of them, by at most 0.8 eV. The larger ones among them had had about 50 to 65 starts on PET-MAD, where later ones have 112."], "first_starts_that_became_something_else_on_PET-MAD": {"CH3N(C)CHCN(CH2)CH3* + H*": 3, "cyclo[CCHN(CH)(CH3)CH2N(CH3)]*": 1, "cyclo[CCHN(CH3)CHN(CH2)(CH3)]*": 1, "cyclo[CCN(CH)(CH3)CH2N(CH3)]* + H*": 1, "others": 3}, "formation_energy_eV": {"reaction": "6 CH4(g) + 2 NH3(g) → CH3N(CH)CHCN(CH2)CH3* + 10 H2(g)", "rev-vdW-DF2": 6.37, "r²SCAN+rVV10": 7.43, "optB88-vdW": 6.53, "RPBE": 10.02, "range": "3.65 eV, 48% of their mean size (1.06 eV without RPBE)", "signs": "agree"}, "in_rev-vdW-DF2": {"bonded": "C to 3 Co (×3); N to 1 Co (×2); C to 1 Co", "bonds_to_the_slab_Å": {"C1–Co(s)": [1.9, 2.05, 2.11], "N3–Co(s)": [2.02], "C8–Co(s)": [2.02], "C10–Co(s)": [1.93, 2.17, 2.28], "N11–Co(s)": [2.04], "C12–Co(s)": [2.07, 2.19, 2.33]}, "own_bonds_Å": {"C1–N3": 1.42, "N3–C4": 1.47, "N3–C8": 1.46, "C8–C10": 1.43, "C10–N11": 1.41, "N11–C12": 1.45, "N11–C15": 1.47}, "bader_charge_e": -1.05, "bader_charges_e": {"C1": -0.07, "N3": -1.01, "C4": 0.3, "C8": 0.16, "C10": 0.05, "N11": -1.06, "C12": 0.01, "C15": 0.32}, "work_function_eV": {"clean": 5.21, "with_it": 3.41}, "d_band_centre_of_the_bonded_atoms_when_clean_eV": -1.39, "moment_of_the_cell_μB": {"clean": 106.89, "with_it": 103.55}, "largest_move_of_a_slab_atom_Å": 0.09, "wavenumbers_cm-1": "111 122 131 171 205 208 218 254 283 299 314 319 372 408 434 495 529 554 586 591 654 764 801 868 943 1001 1053 1064 1083 1095 1106 1166 1191 1204 1246 1256 1322 1338 1383 1398 1421 1424 1435 1439 2569 2734 2910 2917 2933 2978 2999 2999 3032 3032", "poses_and_their_eV_above_it_on_the_structures_mesh": [["C to 3 Co (×3); N to 1 Co (×2); C to 1 Co", 0.0], ["C to 3 Co (×3); N to 1 Co (×2); C to 1 Co", 0.04], ["C to 3 Co (×2); N to 1 Co (×2); C to 1 Co (×2)", 0.31]], "structure_Å": "C1 0.00 0.00 1.43; H2 0.83 -0.45 2.03; N3 -1.26 -0.35 1.99; C4 -1.32 -1.30 3.11; H5 -0.56 -2.08 2.97; H6 -1.16 -0.77 4.07; H7 -2.32 -1.76 3.11; C8 -2.29 0.69 1.97; H9 -2.12 1.46 2.73; C10 -3.59 0.26 1.55; N11 -4.74 0.92 2.03; C12 -6.03 0.36 1.67; H13 -6.07 -0.74 1.93; H14 -6.83 0.88 2.23; C15 -4.68 1.94 3.08; H16 -4.49 1.47 4.06; H17 -5.64 2.47 3.11; H18 -3.89 2.67 2.86; Co(s) -1.19 -0.94 0.06; Co(s) 0.06 1.32 0.06; Co(s) 1.25 -0.92 0.00; Co(s) -2.42 1.30 0.05; Co(s) -4.93 1.31 0.04; Co(s) -3.69 -0.93 0.04; Co(s) -7.38 1.28 0.01; Co(s) -6.19 -0.89 0.03"}, "doubts": ["Some of these results are doubtful; see the notes after them."], "notes_on_the_results": {"doubts": ["It changes the cell's moment by -3.3 μB in rev-vdW-DF2, but by -1.0 in r²SCAN+rVV10, so their magnetic states may differ."]}, "run_times": ["a search for a fragment's poses with the learned potential PET-MAD (82 atoms): 602 s on 16 vCPUs (AMD EPYC).", "relaxations with a learned potential, and not DFT (82 atoms): 22 s on one shared H100.", "rev-vdW-DF2 relaxation of a slab, 5 runs (64 to 82 atoms): 82 to 402 s each on 16 vCPUs (AMD EPYC, Intel Xeon).", "rev-vdW-DF2 single point on a slab, with a search for lower electronic states, 3 runs (64 to 82 atoms): 138 to 294 s each on 16 vCPUs (Intel Xeon).", "r²SCAN+rVV10 single point on a slab, with a search for lower electronic states, 2 runs (64 to 82 atoms): 241 to 313 s each on 16 vCPUs (AMD EPYC).", "optB88-vdW single point on a slab, with a search for lower electronic states, 2 runs (64 to 82 atoms): 277 to 499 s each on 16 vCPUs (Intel Xeon).", "RPBE single point on a slab, with a search for lower electronic states, 2 runs (64 to 82 atoms): 124 to 343 s each on 16 vCPUs (AMD EPYC, Intel Xeon).", "rev-vdW-DF2 force constants of an adsorbate by finite differences in the DFT code, 3 runs (82 atoms): 810 to 2,164 s each on 16 vCPUs (AMD EPYC, Intel Xeon)."]}